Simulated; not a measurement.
{"formula": "Li7Co5O12", "space_group": "P-1", "property": "magnetic ordering temperature, exchange couplings and magnons", "method": {"name": "r²SCAN+U (U = 2.3 eV on Co) fit to collinear orders' energies, with a classical Monte Carlo", "program": "The DFT code and UppASD 6.0.2", "known_error": "On oxides and fluorides with a U it was mostly too low, and came within a quarter of the measured ordering temperature for 7 of 9 in our first test but only 1 of 11 in a second, where it gave 0.1 to 2 times the measured one, and it was far too high for a ferromagnetic iodide."}, "notes": ["The couplings are from the energies of collinear orders, with the relaxed crystal held. 17 runs were made, in cells of up to 48 atoms. The k-meshes have 24 to 60 points.", "The Curie–Weiss temperature is much rougher than an ordering temperature, and can have the wrong sign where couplings compete.", "A coupling's neighbours are the number of such pairs that an atom of its first site has, on average.", "With the same couplings, quantum spins S would have mean-field and Curie–Weiss temperatures (S + 1)/S times as large as these classical ones.", "With a U the couplings and magnons may still be too strong. Classical spins order too low, which can hide that in the temperature.", "An element's sites are numbered as they come in the structure.", "The remaining notes are on the crystal's structure and ground state.", "The crystal's structure is within 0.1 Å of space group C2/m.", "In our tests on oxides, the gap in r²SCAN with a U missed measured ones by 0.5 eV on average, and was about as often too wide as too narrow.", "r²SCAN+U can choose the wrong magnetic order, or give one to a crystal that really has none.", "With a U, an order of the d orbitals can distort a crystal far more than it really does."], "caution": "Some of these results are doubtful; see the notes after them.", "values": {"neel_temperature_K": 11, "mean_field_temperature_K": 27, "curie_weiss_temperature_K": -22, "model_keeps_the_order": true, "magnon_bandwidth_meV": 15, "fastest_magnon_speed_km_per_s": 4.8, "mean_spins_with_what_they_induce_μB": {"Co2": 1.0}, "chief_couplings": [{"pair": "Co2–Co2", "distance_Å": 2.78, "neighbours": 2, "spins": "opposed", "J_meV": -2.32}, {"pair": "Co2–Co2", "distance_Å": 2.86, "neighbours": 1, "spins": "opposed", "J_meV": -0.63}, {"pair": "Co2–Co2", "distance_Å": 4.85, "neighbours": 4, "spins": "parallel", "J_meV": 0.03}, {"pair": "Co2–Co2", "distance_Å": 4.87, "neighbours": 2, "spins": "parallel", "J_meV": 0.24}, {"pair": "Co2–Co2", "distance_Å": 5.54, "neighbours": 1, "spins": "opposed", "J_meV": -1.13}]}, "structure": {"cell": {"a": 4.854, "b": 4.854, "c": 9.488, "alpha": 80.06, "beta": 85.26, "gamma": 60.23}, "sites": [["Li", "1a", 0, 0, 0], ["Li", "2i", 0.0016, 0.7545, 0.7498], ["Li", "2i", 0.3289, 0.0818, 0.7498], ["Li", "2i", 0.3308, 0.586, 0.2494], ["Co", "1g", 0, 0.5, 0.5], ["Co", "2i", 0.3297, 0.3297, 0], ["Co", "2i", 0.3338, 0.8331, 0.4999], ["O", "2i", 0.0012, 0.1288, 0.6106], ["O", "2i", 0.0073, 0.3929, 0.8877], ["O", "2i", 0.3322, 0.2045, 0.3909], ["O", "2i", 0.3349, 0.4622, 0.6091], ["O", "2i", 0.3555, 0.9698, 0.1123], ["O", "2i", 0.3583, 0.6786, 0.8892]], "relaxed_in": "r²SCAN+U (U = 2.3 eV on Co)", "starting_structure": "a calculated one from the Materials Project"}, "ground_state": {"method": "r²SCAN+U", "program": "dft", "energy_above_hull_meV_per_atom": 0, "magnetic_order": "antiferromagnetic"}, "notes_on_the_results": {"notes": ["They are fitted to E = −Σ J e·e over pairs of unit vectors, so a positive J favours parallel spins. There are 8 couplings, out to 9.5 Å, which take in those of longer bonds. Of the couplings, 1 is too small to tell from none, and taken as none. The fit has no separate term for 8 bonds within that reach, the shortest at 5.65 Å, so their couplings are either missing or taken in by others. The fit misses the energies by 0.00 meV per spin, where those energies span 6.4 meV per spin.", "All of one atom's couplings add up to: Co2 +6.98 meV. In such a sum each counts as positive where it favours this order. In the model, parallel spins lie 6.4 meV per spin above this order, with the structure held.", "In the model this order is stable against every small turn, so no spiral, canting or other order lies lower.", "In one direction its order has next to no stiffness, since its layers or chains are hardly coupled or since couplings cancel, and a lone layer or chain of such spins never quite orders. So the Monte Carlo's figure is only an estimate: the temperature at which the order spreads across the finite sample that was simulated, or across one of its layers. Whether and where the real crystal orders would depend on its anisotropy and on quantum fluctuations, which are left out.", "The magnons are from linear spin-wave theory without anisotropy. The long waves' speed in the slowest direction couldn't be settled.", "The remaining notes are on the crystal's structure and ground state.", "The crystal's relaxation began in space group C2/m with 24 atoms in the primitive cell, and didn't keep that symmetry."]}, "run_times": {"this_property": ["r²SCAN+U single point, 17 runs (spin-polarised): from 14 s (24 atoms, 60 k-points) to 50 s (48 atoms, 24 k-points) on 16 vCPUs (Intel Xeon), summing to 9.6 min.", "UppASD, classical Heisenberg Monte Carlo temperature scan with the model's ground state and spin waves (2 spins and 10 couplings per cell, supercells of some thousands of spins): 37 s on 16 vCPUs (AMD EPYC).", "Together these used 2.7 vCPU-hours."]}}